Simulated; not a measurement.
{"formula": "BaLaCu2Sb2", "space_group": "P-3m1", "property": "electric field gradients and quadrupole couplings", "method": {"name": "r²SCAN+rVV10", "program": "dft", "known_error": "In our tests on 74 crystals, 83 quadrupole couplings of various elements lay typically 10% from the measured ones, and within 25% four times in five, though small ones can be far off."}, "notes": ["The gradients are for atoms at rest. Vzz is the tensor's principal value of largest size. A coupling is the size of eQVzz/h, for the isotope's tabulated quadrupole moment Q (Stone, IAEA, INDC(NDS)-0833, 2021).", "Spin–orbit coupling is left out, which can move the gradients at and beside Sb. In our tests it moved some heavy elements' by next to nothing, and Bi's in Bi₂Se₃ by over half."], "caution": "Some of these results are doubtful; see the notes after them.", "values": {"sites": {"Ba": {"Vzz_1e21_V_per_m2": -4.62, "asymmetry": 0.0, "isotope": "137Ba", "quadrupole_coupling_size_MHz": 26.4, "highest_NQR_line_MHz": 13.2}, "La": {"Vzz_1e21_V_per_m2": 0.44, "asymmetry": 0.0, "isotope": "139La", "quadrupole_coupling_size_MHz": 2.22, "highest_NQR_line_MHz": 0.475}, "Cu": {"Vzz_1e21_V_per_m2": 5.26, "asymmetry": 0.0, "Vzz_axis": "along c", "isotope": "63Cu", "quadrupole_coupling_size_MHz": 28.0, "highest_NQR_line_MHz": 14.0}, "Sb": {"Vzz_1e21_V_per_m2": -6.94, "asymmetry": 0.0, "isotope": "121Sb", "quadrupole_coupling_size_MHz": 91.2, "highest_NQR_line_MHz": 27.3}}}, "structure": {"cell": {"a": 4.461, "c": 9.239}, "sites": [["Ba", "1a", 0, 0, 0], ["La", "1b", 0, 0, 0.5], ["Cu", "2d", "1/3", "2/3", 0.289], ["Sb", "2d", "1/3", "2/3", 0.7368]], "relaxed_in": "r²SCAN+rVV10", "starting_structure": "a calculated one from the Alexandria database"}, "ground_state": {"method": "r²SCAN+rVV10", "program": "dft", "energy_above_hull_meV_per_atom": 51, "magnetic_order": "none"}, "notes_on_the_results": {"notes": ["By Löwdin's projections, Cu's d orbitals hold 9.76 electrons, and dxy + dx²−y² − (dxz + dyz)/2 − dz² is −0.03, with z along the axis of Vzz. These counts move charge from anions to cations, so they compare only between sites with like neighbours, and to about 0.03 electron. A positive imbalance makes Vzz more positive, but uneven p orbitals, which aren't counted, often outweigh it.", "At Ba, La and Sb, a coarser mesh of k-points may change the gradient by up to a quarter, or by 0.04 × 10²¹ V/m² where it is small."]}, "run_times": {"this_property": ["r²SCAN+rVV10 single point with electric field gradients, 2 runs (6 atoms): 11 s (1,372 k-points) and 36 s (2,916 k-points) on 16 vCPUs (AMD EPYC).", "r²SCAN+rVV10 single point (6 atoms, 576 k-points): 20 s on 4 vCPUs (AMD EPYC).", "Together these used 14 vCPU-minutes."]}}